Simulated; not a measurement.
{"formula": "NiPO4", "space_group": "C2", "property": "orbital make-up of the electronic states", "method": {"name": "r²SCAN+U (U = 2.4 eV on Ni), with Löwdin's projections of the states", "program": "our DFT code", "known_error": "In our tests on eleven compounds of Cr to Ni, VASP's U, which acts on other orbitals than our DFT code's, gave the d states 1 to 9 points more of the valence edge, in one made the lowest empty state another band's, and moved the d states' centre up by up to 0.4 eV and the anion's p down by up to 0.6 in the five where those were compared, while another choice of orbitals often changes a share by 10 to 60% of itself."}, "notes": ["Our DFT code projects the states on free atoms' orbitals, made orthogonal by Löwdin's method, and our own script averages over energy, so counts and shares are approximate.", "A shell's centre is the mean energy of the middle 80% of its filled states, over all its element's atoms, and its marks are the means around their 10% and 90% points. Its count includes its share of the bonds, so a formally empty shell has one too.", "What a shell has below the lowest energy that is counted, as in the 2s bands of N, O and F, is left out, so its count can be short.", "Energies are from the Fermi level, and states are counted down to −12 eV. A shell may have gaps between its marks, so its centre is a mean and needn't be a level. Weight in a distant band can pull a mark far out, and the centre too.", "The U lowers the filled states of the shell that it acts on and raises the empty ones, so these figures depend on its size.", "Densities of states are of both spins, and are converged to about 5%, except beside narrow peaks and in dips. Those at the Fermi level are averaged over about 0.1 eV, so beside a steep edge they take in its tail.", "The rest of the states lies in shells that aren't named, such as most elements' outer s, or in no orbital, as between the atoms. Most metals' empty p shells aren't projected on, so their neighbours' counts and shares take in part of that weight.", "The remaining notes are on the crystal's structure and ground state.", "r²SCAN+U can choose the wrong magnetic order, or give one to a crystal that really has none."], "caution": "The crystal's structure or ground state is in some doubt; see the notes after the results.", "structure": {"cell": {"a": 7.059, "b": 5.557, "c": 5.003, "beta": 130.75}, "sites": [["Ni", "2a", 0, 0, 0], ["P", "2b", 0, 0.3134, 0.5], ["O", "4c", 0.1446, 0.1688, 0.8456], ["O", "4c", 0.2011, 0.4667, 0.5445]], "relaxed_in": "r²SCAN+U (U = 2.4 eV on Ni)", "starting_structure": "a calculated one from the Alexandria database"}, "values": {"filled_shells": {"Ni 3d": {"electrons_per_atom": 8.0, "centre_eV": -3.57, "lower_mark_eV": -6.0, "upper_mark_eV": -1.4}, "P 3p": {"electrons_per_atom": 1.0, "centre_eV": -5.37, "lower_mark_eV": -6.7, "upper_mark_eV": -2.4}, "O 2p": {"electrons_per_atom": 5.0, "centre_eV": -3.24, "lower_mark_eV": -6.9, "upper_mark_eV": -0.8}}, "states_at_the_fermi_level_per_eV_per_atom": 0.11, "mean_states_per_eV_per_atom_in_ranges_from_the_fermi_level": {"−1.5 to 0 eV": 0.59, "−0.3 to 0 eV": 0.11, "0 to 0.3 eV": 0.11, "0 to 1.5 eV": 0.11}, "shares_at_the_fermi_level_percent": {"O 2p": 76, "Ni 3d": 21, "P 3p": 1, "the rest": 3}, "states_at_the_fermi_level_per_eV_per_atom_of_its_element": {"Ni 3d": 0.13, "P 3p": 0.004, "O 2p": 0.12}}, "ground_state": {"method": "r²SCAN+U", "program": "our DFT code", "energy_above_hull_meV_per_atom": 234, "magnetic_order": "ferromagnetic", "kind_of_order_is_decided_in_this_method": false}, "notes_on_the_results": {"notes": ["Within 1.5 eV of the Fermi level the density of states, per eV and atom and averaged over about 0.1 eV, is highest (1.08) at −0.65 eV. Within 1.5 eV of the Fermi level it is lowest (0.000) at the upper end of that range.", "The remaining notes are on the crystal's structure and ground state.", "Started from a learned potential's guess instead, DFT relaxes the crystal into another form, with space group I-4 and 14.66 Å³ per atom, which is 40 meV per atom lower.", "Another structure of this formula, one from the Materials Project in space group P2_1/m, lies 110 meV per atom below the crystal.", "The gap depends on the magnetic order: on the k-points of the final runs in r²SCAN+U, an order with opposed spins at +8.0 meV per Ni has a gap of about 0.5 eV, where the given order has none.", "The electrons with a U may settle in several states, and this is the lowest that a search found in this cell.", "The crystal comes out as a metal with its U, which suits insulators: a U favours moments, and an order of charges or orbitals that would open a gap can be missed."]}, "run_times": {"this_property": ["Our DFT code, r²SCAN+U single point with density of states (6 atoms, 10×10×10 k-mesh, 18×18×18 k-mesh for the density of states, spin-polarised): 1.9 min on 16 vCPUs (Intel Xeon)."]}}